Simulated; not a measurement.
{"formula": "YAgIn5", "space_group": "P4/mmm", "property": "orbital make-up of the electronic states", "method": {"name": "r²SCAN, with Löwdin's projections of the states", "program": "our DFT code", "known_error": "In our tests on 61 crystals, our DFT code and VASP agreed within 0.05 eV on a centre and 1 point on a share nine times in ten, but another choice of orbitals often changes a share by 10 to 60% of itself, and typically moves a centre by 0.1 eV, or by 0.3 for an early metal's d and 0.7 for a metal's p."}, "notes": ["Our DFT code projects the states on free atoms' orbitals, made orthogonal by Löwdin's method, and our own script averages over energy, so counts and shares are approximate.", "A shell's centre is the mean energy of the middle 80% of its filled states, over all its element's atoms, and its marks are the means around their 10% and 90% points. Its count includes its share of the bonds, so a formally empty shell has one too.", "Energies are from the Fermi level, and states are counted down to −12 eV, or −17 for Y 4d, In 5s and In 5p. A shell may have gaps between its marks, so its centre is a mean and needn't be a level. Weight in a distant band can pull a mark far out, and the centre too.", "Densities of states are of both spins, and are converged to about 5%, except beside narrow peaks and in dips. Those at the Fermi level are averaged over about 0.1 eV, so beside a steep edge they take in its tail.", "The rest of the states lies in shells that aren't named, such as most elements' outer s, or in no orbital, as between the atoms. Most metals' empty p shells aren't projected on, so their neighbours' counts and shares take in part of that weight.", "The d shell of Y is wide enough to take in part of the neighbours' states, so its weight in the filled states and at the Fermi level can be too high.", "These states are calculated without spin–orbit coupling, which would split In 5p."], "structure": {"cell": {"a": 4.831, "c": 7.379}, "sites": [["Y", "1a", 0, 0, 0], ["Ag", "1b", 0, 0, 0.5], ["In", "1c", 0.5, 0.5, 0], ["In", "4i", 0, 0.5, 0.2906]], "relaxed_in": "r²SCAN", "starting_structure": "a calculated one from the Alexandria database"}, "values": {"filled_shells": {"Y 4d": {"electrons_per_atom": 2.3, "centre_eV": -2.5, "lower_mark_eV": -6.2, "upper_mark_eV": -0.5}, "Ag 4d": {"electrons_per_atom": 9.7, "centre_eV": -5.79, "lower_mark_eV": -6.5, "upper_mark_eV": -4.8}, "In 5s": {"electrons_per_atom": 1.2, "centre_eV": -5.66, "lower_mark_eV": -8.5, "upper_mark_eV": -1.6}, "In 5p": {"electrons_per_atom": 2.0, "centre_eV": -3.34, "lower_mark_eV": -7.4, "upper_mark_eV": -0.7}}, "states_at_the_fermi_level_per_eV_per_atom": 0.39, "mean_states_per_eV_per_atom_in_ranges_from_the_fermi_level": {"−1.5 to 0 eV": 0.37, "−0.3 to 0 eV": 0.34, "0 to 0.3 eV": 0.43, "0 to 1.5 eV": 0.44}, "shares_at_the_fermi_level_percent": {"In 5p": 52, "In 5s": 21, "Y 4d": 19, "Ag 4d": 3, "the rest": 5}, "states_at_the_fermi_level_per_eV_per_atom_of_its_element": {"Y 4d": 0.51, "Ag 4d": 0.081, "In 5s": 0.12, "In 5p": 0.28}}, "ground_state": {"method": "r²SCAN", "program": "our DFT code", "energy_above_hull_meV_per_atom": 38, "magnetic_order": "none"}, "notes_on_the_results": {"notes": ["Within 1.5 eV of the Fermi level the density of states, per eV and atom and averaged over about 0.1 eV, is highest (0.59) at the upper end of that range. Within 1.5 eV of the Fermi level it is lowest (0.33) at −0.20 eV."]}, "run_times": {"this_property": ["Our DFT code, r²SCAN single point with density of states (7 atoms, 320 k-points, 1,764-point k-mesh for the density of states): 44 s on 4 vCPUs (AMD EPYC)."]}}